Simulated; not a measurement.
{"formula": "Ti5S8", "space_group": "Cm", "property": "magnetic moments under pressure", "method": {"name": "r²SCAN+rVV10, from cells of slightly less and more volume with the shape and atoms relaxed, at 0 K", "program": "dft", "known_error": "In our tests of r²SCAN on three strongly magnetic metals, the net moment's fall with pressure was within 12% of the measured one in two of them, but three times too small in YFe₂, and in 29 crystals whose d ln m/d ln V was 1 or more, another meta-GGA found no magnetic order in half, and typically differed by a factor of two in the rest."}, "notes": ["Its molecules, chains or layers are only weakly bound to one another, so the modulus, and any slope per GPa, is rough.", "The remaining notes are on the crystal's structure and ground state.", "Without a U, r²SCAN+rVV10 can turn an insulating sulfide or selenide with moments into a metal, as r²SCAN did GaV₄S₈ in our tests, though most such metals had no gap in HSE06 either."], "caution": "The crystal's structure or ground state is in some doubt; see the notes after the results.", "values": {"log_moment_slope_with_log_volume": 3.64, "hydrostatic_bulk_modulus_GPa": 49.0}, "structure": {"cell": {"a": 23.906, "b": 3.416, "c": 5.927, "beta": 103.83}, "sites": [["Ti", "2a", 0, 0, 0], ["Ti", "2a", 0.1201, 0, 0.4598], ["Ti", "2a", 0.2535, 0, 0.5898], ["Ti", "2a", 0.5038, 0, 0.5039], ["Ti", "2a", 0.7525, 0, 0.1034], ["S", "2a", 0.0654, 0, 0.7435], ["S", "2a", 0.1888, 0, 0.2016], ["S", "2a", 0.3107, 0, 0.9859], ["S", "2a", 0.4411, 0, 0.7774], ["S", "2a", 0.5653, 0, 0.2224], ["S", "2a", 0.6876, 0, 0.6989], ["S", "2a", 0.8136, 0, 0.4874], ["S", "2a", 0.943, 0, 0.2826]], "relaxed_in": "r²SCAN+rVV10", "starting_structure": "a calculated one from the Alexandria database"}, "ground_state": {"method": "r²SCAN+rVV10", "program": "dft", "energy_above_hull_meV_per_atom": 41, "magnetic_order": "antiferromagnetic"}, "notes_on_the_results": {"notes": ["With 2% less and more volume (steps of 0.02 in ln V), and the shape and atoms relaxed, in the same magnetic order, the pressure changes by +1.10 and −0.86 GPa, which is a bulk modulus of 49.0 GPa. Each 1% of volume changes a by 0.58%, b by 0.19% and c by 0.20%, and the angles too.", "The integral of the spin density's size, which is 0.10 μB per atom, changes by −8.09% when squeezed and by +6.47% when stretched, so d ln m/d ln V is 3.64.", "The remaining notes are on the crystal's structure and ground state.", "Another structure of this formula, one from the Materials Project in space group C2/m, lies 38 meV per atom below the crystal.", "Only some starts reach its moments, and DFT often gives such a metal moments that the real one lacks, so this one's may not be real."]}, "run_times": {"this_property": ["r²SCAN+rVV10 relaxation in a fixed cell, 11 runs (26 atoms, 216 k-points, spin-polarised): from 6.8 min (3 steps) to 19 min (6 steps) on 16 vCPUs (AMD EPYC), summing to 2.2 h."]}}